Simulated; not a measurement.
{"formula": "Ge8Se7S", "space_group": "P-1", "property": "point defect", "of": {"defect": "Se vacancy", "site": ["Se", "2i", 0.3936, 0.4076, 0.6505]}, "method": {"name": "DD-RSH-CAM supercell at one k-point, with the atoms relaxed from where r²SCAN+rVV10 left them after a search in PBEsol, and corrected for its size, with r²SCAN+rVV10's changes of energy in a larger supercell of 192 atoms", "program": "VASP 6.6.1, with our DFT code for the band gap and the permittivities, and pydefect 0.10.1 for the correction", "known_error": "Seven anion vacancies' levels were 0.2 eV from measured ones on average; those tests had no larger supercell and no relaxation in the hybrid."}, "notes": ["An element's sites are numbered in the order in which the structure lists them."], "caution": "Some of these results are doubtful; see the notes after them.", "values": {"host_band_gap_eV": 1.41, "stable_charges": [2, 0], "further_charges_may_be_stable": true, "transition_levels": [{"charges": "+2/0", "above_valence_band_eV": 0.57, "below_conduction_band_eV": 0.84}]}, "structure": {"cell": {"a": 8.805, "b": 8.805, "c": 11.539, "alpha": 73.81, "beta": 73.65, "gamma": 62.17}, "sites": [["Ge", "2i", 0.088, 0.2162, 0.1227], ["Ge", "2i", 0.0898, 0.4721, 0.6256], ["Ge", "2i", 0.1533, 0.0244, 0.8768], ["Ge", "2i", 0.1587, 0.7781, 0.3762], ["Ge", "2i", 0.3332, 0.7267, 0.6297], ["Ge", "2i", 0.3495, 0.4641, 0.1214], ["Ge", "2i", 0.4004, 0.2845, 0.8785], ["Ge", "2i", 0.409, 0.0274, 0.3754], ["Se", "2i", 0.0305, 0.5211, 0.1459], ["Se", "2i", 0.1023, 0.0964, 0.3512], ["Se", "2i", 0.1471, 0.1537, 0.6481], ["Se", "2i", 0.2808, 0.7701, 0.1469], ["Se", "2i", 0.358, 0.3437, 0.3496], ["Se", "2i", 0.3936, 0.4076, 0.6505], ["Se", "2i", 0.4698, 0.9778, 0.8529], ["S", "2i", 0.2156, 0.7361, 0.8467]], "relaxed_in": "r²SCAN+rVV10", "starting_structure": "an ordered model of a disordered alloy, made by putting other elements into a structure from the Materials Project or the Crystallography Open Database and relaxing it with the learned potential PET-OMat"}, "ground_state": {"method": "r²SCAN+rVV10", "program": "our DFT code", "energy_above_hull_meV_per_atom": 30, "magnetic_order": "none"}, "notes_on_the_results": {"notes": ["Charges from +2 to 0 were calculated, in a supercell of 96 atoms whose images lie 12.4 Å apart. There, at one mean-value k-point, away from Γ, VASP relaxed 28 defect structures with PBEsol, and then, with r²SCAN+rVV10, the best at each charge that the defect held. A relaxation stops, often at its first step in the second functional, once it is predicted to gain under 4 meV more in the first or 8 meV in the second, and that gain is counted. One that runs out of steps may have up to 50 meV left. The size correction (after Kumagai and Oba) uses a static permittivity of 17 to 22 by axis. Each of three sites of Se had its own search through the charges. The numbers here are for the site Se6, on which the defect costs least in r²SCAN+rVV10, to within 0.1 eV, in mid-gap. Of the seven sites that Se has, only three were calculated.", "VASP then relaxed the perfect cell and three of the defect's structures in DD-RSH-CAM, on the same lattice but without dispersion forces. The perfect cell's atoms moved by up to 0.03 Å, which gained 0.15 eV, and the defect's structures were given the same moves beforehand. The valence-band top is the perfect cell's highest level, moved by r²SCAN's step from its k-point to the true top. The gap of 1.41 eV is DD-RSH-CAM's by our DFT code on r²SCAN's structure, plus the 0.04 eV by which relaxing widened it at the cell's k-point. DD-RSH-CAM's share of exact exchange falls from 100% at short range to 8% at long range, which is the inverse of the crystal's electronic permittivity, and is half way between at 0.4 Å.", "With r²SCAN+rVV10, VASP also relaxed the states that are stable or nearly so in a larger supercell, of 192 atoms whose images lie 16.4 Å apart, and corrected them likewise. That changed their energies by −0.07 eV at +2, −0.03 eV at +1 and 0.00 eV at 0. DD-RSH-CAM wasn't run in that cell, and its energies at those charges are given the same changes.", "As the Fermi level rises through the gap, the defect's charge seems to go from +2 to 0. (+2/0) lies 0.57 eV above the valence-band top and 0.84 eV below the conduction-band bottom. It takes more than one electron at once (negative U), and there the charge +1 lies 0.15 eV higher.", "Counting from the valence-band top, the study from r²SCAN+rVV10's energies, in HSE06's gap of 1.4 eV, has (+2/0) at 0.40 eV. That puts (+2/0) 1.01 eV below HSE06's conduction-band bottom.", "At a charge of +2, its 3 nearest Ge (at first 2.54 Å away) move by 0.5 to 0.8 Å outwards. At a charge of 0, its 3 nearest Ge (at first 2.54 Å away) move by 0.3 to 0.5 Å inwards.", "The defect's own relaxation in DD-RSH-CAM gained 0.03 eV at +2, 0.02 eV at +1 and 0.01 eV at 0.", "The following capture's numbers are only for information, and aren't settled, since one of its two states isn't counted as stable. At a charge of +1 the defect can capture a hole from the valence-band top, which frees 0.72 eV. The atoms then move, by 9.5 amu^½ Å in mass-weighted distance, and give 0.58 eV to phonons, so the emission peaks at 0.14 eV. Of that relaxation, 0.07 eV is the correction for the cell's size, mostly for the ions' polarisation beyond it. The motion and its forces are only those within the cell. By the forces that set off that motion, the phonons' mean energy is 10 meV, and so the Huang–Rhys factor is 58. That makes the band 0.18 eV wide at half its height in the cold, and 0.41 eV at 300 K. The two states' parabolas cross 0.01 eV up, which is the classical barrier to capture without light. Any error in DD-RSH-CAM's gap passes into these energies. This capture is at the level (+2/+1), 0.72 eV above the valence-band top and 0.69 eV below the conduction-band bottom. That isn't among the levels above, since the state at a charge of +1 misses being stable by 0.15 eV where it comes nearest. In that state, with one unpaired electron and 65% of the atoms' spin on two Ge, its 3 nearest Ge (at first 2.54 Å away) move by up to 0.8 Å outwards and 0.2 Å inwards.", "No run was made at a negative charge, since the search stops where PBEsol shows no level of the defect's own for more electrons, so such a state isn't ruled out.", "The levels on the other sites are only for information, and are from r²SCAN+rVV10's energies in the first supercell, counted from HSE06's valence-band top. On Se1 it costs 0.05 eV more in mid-gap, and has (+2/0) at 0.37 eV; (0/−1) at 0.79 eV; (−1/−2) at 0.95 eV. On Se2 it costs 0.01 eV more in mid-gap, and has (+2/0) at 0.36 eV. Another site is within 0.1 eV of the cheapest somewhere in the gap, and its acceptor and deepest levels may differ from the reported site's by over 0.25 eV, so the real crystal may have both sites' levels.", "The study in r²SCAN has these doubts, which the hybrid hasn't tested. With the Fermi level at the conduction-band bottom, S on Se's site and a distant vacancy of S together cost 1.0 eV less, so there this vacancy may turn into such a pair. A separate search, for the crystal's doping limits, found this defect lower in the first supercell, with a formation energy at the valence-band top of 2.70 eV at a charge of −1 and 3.68 eV at −2, though perhaps on another site. So a stable charge or a level may be missing or wrong here.", "The remaining notes are on the crystal's structure and ground state.", "At its size, the gap in r²SCAN+rVV10 is typically 20 to 40% too narrow, by our tests, and can be under half the real one."]}, "run_times": {"this_property": ["Our DFT code, r²SCAN DFPT permittivity and Born charges with their ground state (32 atoms, 48 k-points, 100-point k-mesh for the density and further k-points of its own for the field's response): 9.8 min on 32 vCPUs (AMD EPYC).", "Our DFT code, RPA@r²SCAN dielectric matrix at one q-point with its ground state (32 atoms, 1 k-point, 3,118 empty bands, 100 eV screening cutoff): 2.0 min on 16 vCPUs (AMD EPYC).", "Our DFT code, DD-RSH-CAM single point (32 atoms, 12 k-points): 5.9 min on 32 vCPUs (Intel Xeon).", "Our DFT code, DD-RSH-CAM's screened stand-in single point with band energies (32 atoms, 12 k-points, bands at 9 k-points): 7.8 min on 32 vCPUs (AMD EPYC).", "Our DFT code, r²SCAN single point, 2 runs (32 atoms): 56 s (18 k-points) and 95 s (60 k-points) on 4 vCPUs (Intel Xeon).", "Our DFT code, r²SCAN single point with band energies (32 atoms, 18 k-points, bands at 68 k-points): 4 s on one H100 GPU.", "Our DFT code, r²SCAN single point with band energies, 2 runs (32 atoms): 54 s (32 k-points, bands at 4 k-points) and 77 s (18 k-points, bands at 52 k-points) on 4 vCPUs (Intel Xeon 6975P-C).", "Our DFT code, HSE06 single point with band energies (32 atoms, 12 k-points, bands at 9 k-points): 14 min on 32 vCPUs (Intel Xeon).", "Our DFT code, r²SCAN DFPT Γ-point phonons, permittivity and Born charges with their ground state (32 atoms, 48 k-points, 100-point k-mesh for the density and further k-points of its own for the field's response): 9.6 min on 32 vCPUs (AMD EPYC).", "pydefect, finite-size charge corrections, 32 runs: 2 to 3 s each on 4 vCPUs, summing to 66 s.", "Its runs, timed or not, include those on the perfect crystal, and the semilocal search for the defect's structures."]}}